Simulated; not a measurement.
{"formula": "Mn3Fe2W(PO4)6", "space_group": "P1", "property": "band gap", "method": {"name": "HSE06, without phonons or spin–orbit coupling, but for the values that name the coupling", "program": "dft", "known_error": "In our tests on 44 magnetic insulators of 3d metals, HSE06 missed the measured gap, mostly an edge of absorption, by 0.7 eV on average, and was usually too wide."}, "notes": ["HSE06's band edges were sought on its k-mesh, at points where the ground state's bands lie at or near their edges, and where its own levels pointed to a narrower gap. So a place that symmetry doesn't fix is usually taken from those bands, and is only rough.", "That is with the moments along c, and is only an estimate, since a magnet's band edges may be other states in the two methods.", "Coordinates of k are in the reciprocal axes of the conventional cell.", "The remaining notes are on the crystal's structure and ground state.", "r²SCAN+U can choose the wrong magnetic order, or give one to a crystal that really has none.", "With a U, an order of the d orbitals can distort a crystal far more than it really does."], "caution": "The crystal's structure or ground state is in some doubt; see the notes after the results.", "structure": {"cell": {"a": 8.405, "b": 8.583, "c": 8.644, "alpha": 60.32, "beta": 89.89, "gamma": 61.1}, "sites": [["Mn", "1a", 0, 0, 0], ["Mn", "1a", 0.2106, 0.4035, 0.7912], ["Mn", "1a", 0.7026, 0.4088, 0.2891], ["Fe", "1a", 0.3589, 0.6745, 0.6523], ["Fe", "1a", 0.8511, 0.6956, 0.1475], ["W", "1a", 0.4995, 0.9893, 0.4997], ["P", "1a", 0.0971, 0.2245, 0.5878], ["P", "1a", 0.3007, 0.4945, 0.0942], ["P", "1a", 0.4008, 0.9005, 0.1909], ["P", "1a", 0.6126, 0.1881, 0.7055], ["P", "1a", 0.8068, 0.5045, 0.889], ["P", "1a", 0.9117, 0.904, 0.3893], ["O", "1a", 0.0509, 0.089, 0.7449], ["O", "1a", 0.1043, 0.7392, 0.5445], ["O", "1a", 0.1064, 0.6254, 0.109], ["O", "1a", 0.1784, 0.3274, 0.6313], ["O", "1a", 0.258, 0.0598, 0.5476], ["O", "1a", 0.2582, 0.8435, 0.192], ["O", "1a", 0.2806, 0.518, 0.9055], ["O", "1a", 0.3319, 0.1291, 0.045], ["O", "1a", 0.3864, 0.2489, 0.2648], ["O", "1a", 0.4425, 0.8612, 0.3948], ["O", "1a", 0.4445, 0.5406, 0.1186], ["O", "1a", 0.4514, 0.3582, 0.7285], ["O", "1a", 0.5309, 0.0924, 0.6354], ["O", "1a", 0.5975, 0.7001, 0.7303], ["O", "1a", 0.5996, 0.7468, 0.1927], ["O", "1a", 0.681, 0.2971, 0.5553], ["O", "1a", 0.743, 0.8948, 0.4765], ["O", "1a", 0.7605, 0.9904, 0.8962], ["O", "1a", 0.803, 0.5482, 0.0418], ["O", "1a", 0.8143, 0.3069, 0.9403], ["O", "1a", 0.8609, 0.1265, 0.3076], ["O", "1a", 0.9002, 0.8469, 0.2493], ["O", "1a", 0.9416, 0.4038, 0.3958], ["O", "1a", 0.9544, 0.5305, 0.799]], "relaxed_in": "r²SCAN+U (U = 1.7 eV on Mn, 2.5 eV on Fe and 3 eV on W)", "starting_structure": "a calculated one from the Materials Project"}, "values": {"band_gap_eV": 1.62, "gap_type": "direct", "valence_top_at": "near k = (−0.06, 0.28, 0.47)", "conduction_bottom_at": "near k = (−0.06, 0.28, 0.47)", "least_direct_gap_eV": 1.62, "band_gap_with_spin_orbit_eV": 1.61, "sizes_of_the_largest_moments_within_atomic_spheres_μB": {"Mn": 4.18, "Fe": 4.12}}, "ground_state": {"method": "r²SCAN+U", "program": "dft", "energy_above_hull_meV_per_atom": 86, "band_gap_eV": 0.76, "band_gap_with_spin_orbit_eV": 0.75, "magnetic_order": "ferrimagnetic", "kind_of_order_is_decided_in_this_method": false}, "notes_on_the_results": {"notes": ["Both edges belong to the majority spin.", "The valence bands are as high at Γ, to within 0.01 eV.", "The conduction bands are as low at the zone-boundary point k = (0, 0.5, 0.5), to within 0.01 eV.", "The gap with spin–orbit coupling is HSE06's, less the 0.01 eV that the coupling takes from the gap in r²SCAN+U on this structure.", "The remaining notes are on the crystal's structure and ground state.", "The crystal's relaxation began in space group R3 with 36 atoms in the primitive cell, and didn't keep that symmetry.", "The magnetic order is undecided, since the lowest states are too close to rank with confidence."]}, "run_times": {"this_property": ["HSE06 single point with band energies (36 atoms, 3×3×3 k-mesh, bands at 8 k-points, spin-polarised): 2.2 min on 32 vCPUs (AMD EPYC)."]}}